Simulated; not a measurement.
{"formula": "InIrO4", "space_group": "I4_1md", "property": "a calculation that gave no result", "of": {"calculation": "magnetocrystalline anisotropy", "settings": {"functional": "r2SCAN", "self-consistent": false}}, "method": {"name": "magnetocrystalline anisotropy, for the crystal as relaxed in r²SCAN", "program": "dft"}, "notes": ["The remaining notes are on the crystal's structure and ground state.", "Without a U, r²SCAN can turn an insulating oxide or halide with moments into a metal.", "The magnetic orders were compared without spin–orbit coupling, which is strong on Ir, and can change which is lowest.", "r²SCAN can give a metal moments that are too large, or that the real one lacks, and can choose the wrong order."], "caution": "The crystal's structure or ground state is in some doubt; see the notes after the results.", "structure": {"cell": {"a": 6.583, "c": 6.524}, "sites": [["In", "4a", 0, 0, 0], ["Ir", "4a", 0, 0, 0.4911], ["O", "8b", 0, 0.1869, 0.2666], ["O", "8b", 0, 0.1999, 0.7312]], "relaxed_in": "r²SCAN", "starting_structure": "a calculated one from the Alexandria database"}, "ground_state": {"method": "r²SCAN", "program": "dft", "energy_above_hull_meV_per_atom": 65, "magnetic_order": "antiferromagnetic"}, "notes_on_the_results": {"notes": ["The anisotropy is not settled, since the spins' response to spin–orbit coupling could not be solved.", "The remaining notes are on the crystal's structure and ground state.", "Another structure of this formula, one from OQMD in space group P2_1/c, lies 40 meV per atom below the crystal.", "Spin–orbit coupling takes the ground state's density of states at the Fermi level from 0.06 to 0.08 per eV per atom.", "By the formula's charges, its Ir has four 5d electrons, and in an octahedron spin–orbit coupling usually leaves such an ion with no moment (J = 0). So the real crystal may well have no moments on Ir, and no order of them. In our tests K₂OsBr₆ and Ba₂YIrO₆ kept their moments even with the coupling, though both are really non-magnetic (Warzanowski et al., doi:10.1103/PhysRevB.108.125120, 2023; and Hammerath et al., arXiv:1707.06027, 2017)."]}, "run_times": {"this_calculation": ["r²SCAN single point with force-theorem magnetic anisotropy, stopped by an error (12 atoms, 256 k-points, spin-polarised): 43 s on 16 vCPUs (AMD EPYC)."]}}